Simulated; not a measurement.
{"formula": "ZnRhF5", "space_group": "C2/c", "property": "point defect", "of": {"defect": "interstitial H"}, "method": {"name": "r²SCAN supercell at one k-point, searched from several starting structures in PBEsol, relaxed in VASP, given its energies by single points in our DFT code, corrected for its size, and set against HSE06's band edges", "program": "VASP 6.6.1 for the supercells' structures, with our DFT code for their energies, our DFT code for the band edges and the permittivity, and pydefect 0.10.1 for the correction", "known_error": "This sort of defect wasn't checked systematically, but donors' levels deeper than 0.1 eV were 0.4 eV from measured ones on average, and anion vacancies' 0.6 eV; formation energies were 0.5 eV off for Schottky and Frenkel pairs, nearly all in halides, and a like calculation of neutral oxygen vacancies was 0.8 eV off. All those tests but the oxygen vacancies' had VASP's energies for the supercells, and not our DFT code's. The cells weren't relaxed again in our DFT code, which would usually change the energies only slightly. A capture's relaxation and emission peak are more sensitive to that."}, "notes": ["Charges from +1 to −1 were calculated, in a supercell of 70 atoms whose images lie 9.7 Å apart. There, at one mean-value k-point, away from Γ, VASP relaxed twelve defect structures with PBEsol, and then, with r²SCAN, the best at each charge that the defect held. A relaxation stops, often at its first step in the second functional, once it is predicted to gain under 4 meV more in the first or 8 meV in the second, and that gain is counted. One that runs out of steps may have up to 50 meV left. The size correction (after Kumagai and Oba) uses a static permittivity of 5.1 to 12.5 by axis.", "Only its likeliest places were calculated, so a lower one may have been missed. Only the nearest neighbours are listed, so longer bonds may be left out. In such a compound of Rh, HSE06's gap may be too wide as well as too narrow, and the levels' depths err with it. The edges' error also passes into the formation energies of charged states, and of those with a shallow or localised carrier.", "The remaining notes are on the crystal's structure and ground state.", "In our tests on compounds of Rh, Ir, Pd, Pt or Au with oxygen or a halogen, the gap in r²SCAN was typically 30 to 50% narrower than HSE06's, which may itself be too wide."], "caution": "Some of these results are doubtful; see the notes after them.", "structure": {"cell": {"a": 8.333, "b": 6.293, "c": 7.351, "beta": 114.21}, "sites": [["Zn", "4e", 0, 0.4811, 0.25], ["Rh", "4a", 0, 0, 0], ["F", "4e", 0, 0.1179, 0.25], ["F", "8f", -0.035, 0.3059, 0.5337], ["F", "8f", 0.2482, 0.5662, 0.8546]], "relaxed_in": "r²SCAN", "starting_structure": "a calculated one from the Alexandria database"}, "values": {"host_band_gap_eV": 3.23, "stable_charges": [1, 0, -1], "transition_levels": [{"charges": "+1/0", "above_valence_band_eV": 2.01, "below_conduction_band_eV": 1.22, "kind": "electron localised at the defect"}, {"charges": "0/-1", "above_valence_band_eV": null, "below_conduction_band_eV": null}], "formation_energy_with_fermi_level_at_valence_band_top_eV": {"+1": -0.95, "0": 1.06, "-1": 4.1}, "formation_energy_with_fermi_level_in_mid_gap_eV": 0.66, "growth_for_these_energies": {"favours_the_defect": "most", "chemical_potentials_from_elements_at_0_K_eV": {"H": -0.88}, "in_equilibrium_with": ["the phases into which the crystal would decompose, in its place", "elemental Rh", "solid RhF₃ from the Materials Project", "solid HF from our own calculations"]}, "unpaired_electrons": {"+1": 0, "0": 1, "-1": 0}, "capture_of_a_carrier": {"charge_before": 0, "captures": "hole", "zero_phonon_line_eV": 2.01, "relaxation_energy_eV": 0.77, "mean_phonon_energy_meV": 53, "huang_rhys_factor": 14.5, "classical_barrier_to_nonradiative_capture_eV": 0.5, "emission_peak_if_radiative_eV": 1.24, "emission_width_at_300_K_eV": 0.54}}, "ground_state": {"method": "r²SCAN", "program": "our DFT code", "energy_above_hull_meV_per_atom": 71, "magnetic_order": "none"}, "notes_on_the_results": {"notes": ["Aligned by the mean electrostatic potential, HSE06's valence-band top lies 1.28 eV below r²SCAN's, and its conduction-band bottom 0.65 eV above r²SCAN's, whose gap is 1.29 eV with the supercell's settings. Unless it is said below, a deep level stays put while those edges move, so its depth changes by that edge's shift.", "The formation energies and levels are from single points in our DFT code with r²SCAN, at the same k-point, on the structures that VASP relaxed: the perfect cell's and the defect's at charges of +1, 0 and −1, and also as the trapped electron distorts it. The elements' energies are our DFT code's too, as the chemical potentials are. The structures, the spins, the orbitals that decide which states count and the relaxation that follows a capture are VASP's. So are r²SCAN's own gap and band edges above, and the energy by which the perfect crystal traps a carrier, which therefore compares only roughly with the energies here.", "At the level (+1/0) the electron is localised on a single Rh (one with 6 F neighbours). Its energy is taken from the orbital that it fills, in the distorted cell with that orbital empty, since r²SCAN would spread it out, and moves with the conduction-band bottom from r²SCAN to HSE06. The level (0/−1) isn't settled, since if the localised electron comes out too deep, it comes out too near the conduction band. The crossing (+1/−1) doesn't depend on that, and lies 2.52 eV above the valence-band top.", "At a charge of +1, it has 2 F at 1.16 Å, and one F atom has moved 0.8 Å towards it. At a charge of −1, it has 1 Rh at 1.50 Å, and one F atom has moved 1.1 Å away from it. At a charge of 0 the defect has the localised electron. 65% of its orbital is on one Rh, with 12% in all on two F nearby. The Rh's 6 bonds to F, of 1.93 to 2.07 Å, lengthen by between 0.02 and 0.17 Å.", "These energies put the crystal 71 meV per atom above its competing phases of other formulas, so it is taken as level with them, which narrows the chemical potentials' range or fixes them. From H₂ gas at 1000 K and 1 bar, whatever else that would form, H⁺ costs −1.12 eV with the Fermi level at the valence-band top.", "At a charge of 0 the defect can capture a hole from the valence-band top, which frees 2.01 eV. The atoms then move, by 3.3 amu^½ Å in mass-weighted distance, and give 0.77 eV to phonons, so the emission peaks at 1.24 eV. Of that relaxation, 0.30 eV is the correction for the cell's size, mostly for the ions' polarisation beyond it. The motion and its forces are only those within the cell. By the forces that set off that motion, the phonons' mean energy is 53 meV, and so the Huang–Rhys factor is 15. That makes the band 0.48 eV wide at half its height in the cold, and 0.54 eV at 300 K. The two states' parabolas cross 0.50 eV up, which is the classical barrier to capture without light. Any error in HSE06's gap passes into these energies. Stiff modes rule the phonons' mean energy, so the Huang–Rhys factor is a lower bound. The hole is taken from its band's edge, though by this method it first traps itself in this crystal, by 0.76 eV, which would lower the zero-phonon line by as much. In our tests in GaN, this method's emission peaks were 0.15 to 0.9 eV too low.", "By this method an electron also traps itself in the perfect crystal, by 0.61 eV, so no more than the rest of its depth binds it to the defect.", "These numbers aren't settled, and are only for information. Counted from the valence-band top, the runs put the level (0/−1) at 3.04 eV.", "F₂ and H₂ are taken as no richer than at 1000 K and 1 bar, and all else is at 0 K. Steam and hydrogen's other gaseous compounds are counted only as solids at 0 K, so in a crystal that hydrogen reduces easily the true formation energy is higher. With the Fermi level less than 0.95 eV above the valence-band top its energy is below zero, so it would form until it had pushed the Fermi level back. No growth is in equilibrium with so unstable a crystal. Its own atoms' chemical potentials are on average 0.07 eV higher than those that are used, and one element's may be many times that, which would shift the formation energies, but not the levels.", "The remaining notes are on the crystal's structure and ground state.", "The crystal's relaxation moved far from the starting structure."]}, "run_times": {"this_property": ["Our DFT code, r²SCAN single point (14 atoms, 63 k-points): 5 s on 4 vCPUs (AMD EPYC).", "Our DFT code, HSE06 single point with band energies (14 atoms, 98 k-points, bands at 2 k-points): 72 s on 16 vCPUs (Intel Xeon).", "Our DFT code, r²SCAN single point with band energies (14 atoms, 128 k-points, bands at 4 k-points): 7 s on 4 vCPUs (AMD EPYC).", "Our DFT code, r²SCAN DFPT Γ-point phonons, permittivity and Born charges with their ground state (14 atoms, 147 k-points, further k-points of its own for the field's response): 86 s on 16 vCPUs (Intel Xeon).", "pydefect, finite-size charge corrections, 18 runs: 2 to 4 s each on 4 vCPUs, summing to 47 s.", "Our DFT code, r²SCAN single point, 5 runs (1 k-point): from 18 s (70 atoms) to 45 s (71 atoms, spin-polarised) on 4 vCPUs (Intel Xeon), summing to 2.0 min.", "Our DFT code, r²SCAN single point with band energies (14 atoms, 128 k-points, bands at 15 k-points): 14 s on 4 vCPUs (Intel Xeon).", "Its runs, timed or not, include those on the perfect crystal, and any on an element, but not those behind its hull of competing phases."]}}